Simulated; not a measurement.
{"formula": "YCuSe2", "space_group": "P2/m", "property": "point defect", "of": {"defect": "interstitial H"}, "method": {"name": "r²SCAN supercell at one k-point, searched from several starting structures in PBEsol, corrected for its size, and set against HSE06's band edges", "program": "VASP 6.6.1, with our DFT code for the band edges and the permittivity, and pydefect 0.10.1 for the correction", "known_error": "Hydrogen's levels were 0.07 eV from measured ones on average in eight semiconductors; formation energies were 0.5 eV off for Schottky and Frenkel pairs, nearly all in halides, and a like calculation of neutral oxygen vacancies was 0.8 eV off."}, "notes": ["Charges from +1 to −1 were calculated, in a supercell of 48 atoms whose images lie 9.5 Å apart. There, at one mean-value k-point, away from Γ, VASP relaxed 13 defect structures with PBEsol, and then, with r²SCAN, the best at each charge that the defect held. A relaxation stops, often at its first step in the second functional, once it is predicted to gain under 4 meV more in the first or 8 meV in the second, and that gain is counted. One that runs out of steps may have up to 50 meV left. The size correction (after Kumagai and Oba) uses a static permittivity of 11.6 to 17.1 by axis.", "H₂ is taken as no richer than at 1000 K and 1 bar, and all else is at 0 K.", "Only its likeliest places were calculated, so a lower one may have been missed. Only the nearest neighbours are listed, so longer bonds may be left out.", "The remaining notes are on the crystal's structure and ground state.", "r²SCAN puts Cu's and Ag's filled d levels too high, so such a compound's gap is typically 0.6 to 1.1 eV too narrow, and can close."], "caution": "Some of these results are doubtful; see the notes after them.", "structure": {"cell": {"a": 6.448, "b": 4.07, "c": 7.048, "beta": 91.22}, "sites": [["Y", "1a", 0, 0, 0], ["Y", "1f", 0, 0.5, 0.5], ["Cu", "2m", 0.3663, 0, 0.3397], ["Se", "2m", 0.2532, 0, 0.6718], ["Se", "2n", 0.2557, 0.5, 0.1711]], "relaxed_in": "r²SCAN", "starting_structure": "a calculated one from the Alexandria database"}, "values": {"host_band_gap_eV": 1.61, "stable_charges": [1, -1], "further_charges_may_be_stable": true, "transition_levels": [{"charges": "+1/-1", "above_valence_band_eV": 0.84, "below_conduction_band_eV": 0.77}], "formation_energy_with_fermi_level_at_valence_band_top_eV": {"+1": 1.13, "0": 2.04, "-1": 2.81}, "formation_energy_with_fermi_level_in_mid_gap_eV": 1.94, "growth_for_these_energies": {"favours_the_defect": "most", "chemical_potentials_from_elements_at_0_K_eV": {"H": -0.71}, "in_equilibrium_with": ["H₂ gas at 1000 K and 1 bar"]}, "capture_of_a_carrier": {"charge_before": 0, "captures": "electron", "zero_phonon_line_eV": 0.84, "relaxation_energy_eV": 0.27, "mean_phonon_energy_meV": 37, "huang_rhys_factor": 7.2, "classical_barrier_to_nonradiative_capture_eV": 0.3, "emission_peak_if_radiative_eV": 0.57, "emission_width_at_300_K_eV": 0.3}}, "ground_state": {"method": "r²SCAN", "program": "our DFT code", "energy_above_hull_meV_per_atom": 7, "magnetic_order": "none"}, "notes_on_the_results": {"notes": ["Aligned by the mean electrostatic potential, HSE06's valence-band top lies 0.48 eV below r²SCAN's, and its conduction-band bottom 0.07 eV above r²SCAN's, whose gap is 1.05 eV with the supercell's settings. Unless it is said below, a deep level stays put while those edges move, so its depth changes by that edge's shift.", "The level (+1/−1) takes more than one electron at once, but there the charge 0 lies 0.07 eV higher, so near that a negative U isn't shown.", "At a charge of +1, it has 1 Se at 1.55 Å. At a charge of −1, it has 1 Cu at 1.72 Å and 3 Y at 2.23 to 2.25 Å.", "At a charge of 0 the defect can capture an electron from the conduction-band bottom, which frees 0.84 eV. The atoms then move, by 2.2 amu^½ Å in mass-weighted distance, and give 0.27 eV to phonons, so the emission peaks at 0.57 eV. Of that relaxation, 0.08 eV is the correction for the cell's size, mostly for the ions' polarisation beyond it. The motion and its forces are only those within the cell. By the forces that set off that motion, the phonons' mean energy is 37 meV, and so the Huang–Rhys factor is 7.2. That makes the band 0.23 eV wide at half its height in the cold, and 0.30 eV at 300 K. The two states' parabolas cross 0.30 eV up, which is the classical barrier to capture without light. Any error in HSE06's gap passes into these energies. This capture is at the level (0/−1), 0.77 eV above the valence-band top and 0.84 eV below the conduction-band bottom. That isn't among the levels above, since the state at a charge of 0 misses being stable by 0.07 eV where it comes nearest. In that state, with one unpaired electron, it has 1 Cu at 1.63 Å and 3 Y at 2.31 to 2.35 Å. Stiff modes rule the phonons' mean energy, so the Huang–Rhys factor is a lower bound. In our tests in GaN, this method's emission peaks were 0.15 to 0.9 eV too low.", "Another form of this crystal is 4 meV per atom lower, so this one may be unstable to a distortion that this supercell can't hold."]}, "run_times": {"this_property": ["Our DFT code, r²SCAN single point (8 atoms, 48 k-points): 9 s on 4 vCPUs (Intel Xeon).", "Our DFT code, HSE06 single point with band energies (8 atoms, 105 k-points, bands at 3 k-points): 3.4 min on 16 vCPUs (Intel Xeon).", "Our DFT code, r²SCAN single point with band energies (8 atoms, 96 k-points, bands at 4 k-points): 24 s on 4 vCPUs (Intel Xeon).", "Our DFT code, r²SCAN DFPT Γ-point phonons, permittivity and Born charges with their ground state (8 atoms, 128 k-points, 432-point k-mesh for the density and further k-points of its own for the field's response): 4.1 min on 16 vCPUs (Intel Xeon).", "pydefect, finite-size charge corrections, 15 runs: 2 to 3 s each on 4 vCPUs (AMD EPYC), summing to 38 s.", "Its runs, timed or not, include those on the perfect crystal, and any on an element, but not those behind its hull of competing phases."]}}